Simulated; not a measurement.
{"formula": "RhPt3Ge4", "space_group": "Pm", "property": "plasma frequency and Fermi velocity", "method": {"name": "r²SCAN", "program": "The DFT code and BoltzTraP2 26.3.1", "known_error": "In our tests on 28 metals, its plasma frequencies missed the measured ones by 13% in the median and were mostly too high, most of all in the magnets Fe and FeSn, at 1.7 and 2.6 times the measured."}, "notes": ["BoltzTraP2 interpolated the bands from 1134 irreducible k-points. The sums over the Fermi surface are at 300 K, without spin–orbit coupling. The plasma frequency is Drude's, unscreened. All electrons are taken to have one mean free path λ, which isn't calculated. Correlations that make electrons heavier are left out."], "values": {"plasma_frequency_eV": 3.88, "rms_fermi_velocity_1e5_m_per_s": 5.86, "resistivity_times_mean_free_path_1e-16_ohm_m2": 20.7, "lowest_plasma_frequency_eV": 3.51, "highest_plasma_frequency_eV": 4.5, "resistivity_times_mean_free_path_along_best_axis_1e-16_ohm_m2": 17.4, "resistivity_times_mean_free_path_along_worst_axis_1e-16_ohm_m2": 23.3}, "structure": {"cell": {"a": 5.67, "b": 3.66, "c": 6.173, "beta": 90.2}, "sites": [["Rh", "1a", 0, 0, 0], ["Pt", "1a", 0.4981, 0, 0.1102], ["Pt", "1b", 0.4937, 0.5, 0.4991], ["Pt", "1b", 0.9955, 0.5, 0.614], ["Ge", "1a", 0.3083, 0, 0.7241], ["Ge", "1a", 0.8173, 0, 0.385], ["Ge", "1b", 0.1801, 0.5, 0.2152], ["Ge", "1b", 0.6932, 0.5, 0.8963]], "relaxed_in": "r²SCAN", "starting_structure": "a calculated one from the Open Quantum Materials Database"}, "ground_state": {"method": "r²SCAN", "program": "dft", "energy_above_hull_meV_per_atom": 0, "magnetic_order": "none"}, "notes_on_the_results": {"notes": ["The plasma frequency is 4.50 eV along b, 3.55 at 8° from [101] and 3.51 at 3° from [10−1], with a root mean square of 3.88. On their own k-mesh, these sums have 0.27 states per eV and atom at the Fermi level.", "The resistivity times λ is 17.4 × 10⁻¹⁶ Ω m² along b, 22.4 at 4° from [101] and 23.3 at 9° from [10−1], with a harmonic mean of 20.7."]}, "run_times": {"this_property": ["r²SCAN single point with band energies, 5 runs (8 atoms, 350 k-points): from 13 s (bands at 155 k-points) to 30 s (bands at 1,134 k-points) on 16 vCPUs (AMD EPYC), summing to 99 s.", "BoltzTraP2, band interpolation and Boltzmann transport, 3 runs (8 atoms, 4 bands): from 7 s (155 irreducible k-points) to 8 s (1,134 irreducible k-points) on 4 vCPUs (Intel Xeon), summing to 23 s.", "Together these used 28 vCPU-minutes."]}}